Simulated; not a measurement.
{"formula": "Hg2ZnS3", "space_group": "P3m1", "property": "spin–orbit splittings at the band edges", "method": {"name": "r²SCAN with spin–orbit coupling", "program": "dft", "known_error": "In our tests on 11 semiconductors with no atom heavier than tellurium, r²SCAN's split-off energies were typically 5% under the measured ones (in Carrier and Wei, arXiv:cond-mat/0403409), while its gaps are usually too narrow, and its spin splittings have had only one test against measurement (Sakano et al., arXiv:1205.3005)."}, "notes": ["The bands, and so the gap, were made self-consistent with spin–orbit coupling, with no atom moved."], "caution": "Some of these results are doubtful; see the notes after them.", "structure": {"cell": {"a": 4.041, "c": 10.07}, "sites": [["Hg", "1a", 0, 0, 0], ["Hg", "1b", "1/3", "2/3", 0.3522], ["Zn", "1c", "2/3", "1/3", 0.67], ["S", "1a", 0, 0, 0.2503], ["S", "1b", "1/3", "2/3", 0.6041], ["S", "1c", "2/3", "1/3", 0.9]], "relaxed_in": "r²SCAN", "starting_structure": "a calculated one from the Alexandria database"}, "values": {"r²SCAN_gap_without_the_coupling_eV": 0.38, "r²SCAN_gap_with_the_coupling_eV": 0.35, "valence_top_at": "Γ", "conduction_bottom_at": "Γ", "valence_spin_splitting_meV": 0, "valence_spin_splitting_coefficient_α_eV_Å": 0.1, "conduction_spin_splitting_meV": 0, "conduction_spin_splitting_coefficient_α_eV_Å": 0.13}, "ground_state": {"method": "r²SCAN", "program": "dft", "energy_above_hull_meV_per_atom": 55, "magnetic_order": "none"}, "notes_on_the_results": {"notes": ["r²SCAN's gap with the coupling, 0.35 eV, is well under HSE06's with spin–orbit coupling, 0.96, which can make the spin splittings many times too large.", "Without the coupling, the valence edge at Γ has three levels within 291 meV. With it, the second pair of levels there lies 32 meV lower than the first, and the third 310 meV lower. The closest fit to one threefold level has a split-off energy of 51 meV. That doesn't count as a value, since unrelated levels can fit an energy so far under their spread by chance.", "Without the coupling, the conduction edge isn't a threefold level that lies clear of the other bands, so it gets no split-off energy.", "Spins at the valence edge: the band's two branches lie within 1 meV of each other. Near Γ they part by 2αk, with a linear coefficient α of 0.10 eV Å across [0 0 1] and next to nothing along it. The two branches carry next to no spin. What they have is about 2% of a full spin, and its share on one axis, 63%, doesn't count.", "Spins at the conduction edge: the band's two branches lie within 1 meV of each other. Near Γ they part by 2αk, with a linear coefficient α of 0.13 eV Å across [0 0 1] and next to nothing along it. The spins circle round the point at right angles to k, in Rashba's pattern. Their component along any one axis makes up at most 50% of their squared length, with each direction of k weighted by its splitting squared. Rashba's pattern makes up 100% of the spins' squared length, with the same weights.", "The remaining notes are on the crystal's structure and ground state.", "In r²SCAN, a gap as narrow as this crystal's is often half the real one, or less."]}, "run_times": {"this_property": ["r²SCAN+SOC single point with band energies (6 atoms, 144 k-points, with a search for the band edges over many further k-points): 16 s on 16 vCPUs (AMD EPYC)."]}}